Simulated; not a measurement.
{"formula": "FeGeS", "space_group": "P2_1/c", "property": "large polarons", "method": {"name": "r²SCAN, by Fröhlich's model and Feynman's solution of it, from the band masses, the Born charges and the vibrations at Γ", "program": "dft", "known_error": "In our tests on six simple semiconductors and halides, the electrons' coupling lay within 20% of the value that follows from measurements in five (listed by Devreese, arXiv:cond-mat/0004497) and was half of it in CuCl (whose measured phonon we took from memory), and holes, edges of d or f bands and compounds of Pb, Bi or Po weren't tested."}, "notes": ["Masses are in electron masses, at the polar phonons' energy from each band edge, and α is the Fröhlich coupling. The model leaves out short-range forces, which can trap a carrier whatever its α.", "Here k is in the reciprocal vectors of the cell that is given."], "caution": "Some of these results are doubtful; see the notes after them.", "structure": {"cell": {"a": 5.644, "b": 5.826, "c": 5.816, "beta": 118.6}, "sites": [["Fe", "4e", 0.2299, 0.0118, 0.4905], ["Ge", "4e", 0.3398, 0.6491, 0.6786], ["S", "4e", 0.1583, 0.1249, 0.8181]], "relaxed_in": "r²SCAN", "starting_structure": "a calculated one from the Alexandria database"}, "values": {"electron_frohlich_coupling": 0.4, "electron_polaron_binding_meV": 16, "electron_polaron_mass_m_e": 1.6, "hole_frohlich_coupling": 0.582, "hole_polaron_binding_meV": 24, "hole_polaron_mass_m_e": 3.1, "mean_longitudinal_polar_phonon_meV": 40}, "ground_state": {"method": "r²SCAN", "program": "dft", "energy_above_hull_meV_per_atom": 185, "magnetic_order": "none"}, "notes_on_the_results": {"notes": ["ε∞ is 21.11 and ε₀ is 33.8, and 1/ε∞ − 1/ε₀, as a mean over directions, is 0.0177. The longitudinal polar modes that screen most lie between 29 and 52 meV.", "Electrons, at a point near k = (0.52, 0.01, −0.27): the conductivity mass is 1.5, and α uses ⟨√m⟩² = 1.6. Summed over the polar modes, α is 0.40, and with a mean phonon of 40 meV the length √(ħ/2mω) is 7.8 Å. The polaron is bound by 16.2 meV, and its mass is 1.6. With the band's anisotropy, the coupling is taken to add to the polaron's mass as α = 0.45 would in a round band.", "Holes, at a point near k = (0.3, 0.38, −0.1): the conductivity mass is 2.8, and α uses ⟨√m⟩² = 3.1. Summed over the polar modes, α is 0.58, and with a mean phonon of 41 meV the length √(ħ/2mω) is 5.5 Å. The polaron is bound by 23.8 meV, and its mass is 3.1. By direction and band, the masses run from about 1.8 to 6.9 or more, so one mass stands for them only roughly. So heavy a carrier, with so short a length, may really be a small polaron, which this model doesn't describe. Another valley at a point near k = (0.62, 0, −0.28), 0.07 eV further from the gap, is left out.", "With so narrow a calculated gap, ε∞ and a light band's mass can be far off, and the polarons' values with them.", "The remaining notes are on the crystal's structure and ground state.", "At its size, the gap in r²SCAN is typically 20 to 40% too narrow, by our tests, and can be under half the real one."]}, "run_times": {"this_property": ["r²SCAN DFPT Γ-point phonons, permittivity and Born charges with their ground state (12 atoms, 240 k-points, further k-points of its own for the field's response): 3.1 min on 16 vCPUs (Intel Xeon).", "r²SCAN single point with band energies, 2 runs (12 atoms, 128 k-points, bands at 393 k-points): 27 to 32 s each on 16 vCPUs (Intel Xeon).", "r²SCAN single point with band energies, 5 runs (12 atoms, 128 k-points): from 13 s (bands at 1 k-point) to 16 s (bands at 25 k-points) on 4 vCPUs (Intel Xeon), summing to 74 s.", "Together these used 71 vCPU-minutes."]}}